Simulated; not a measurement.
{"formula": "NpO2(IO3)", "space_group": "Pna2_1", "property": "refractive index and optical absorption", "method": {"name": "r²SCAN by independent particles, moved to HSE06's gap, without excitons, local fields, phonons or spin–orbit coupling", "program": "dft", "known_error": "We have no test on magnets, and in our tests on 54 other crystals with direct gaps over 1.2 eV, it missed the refractive index measured below the gap by 3% on average."}, "notes": ["Spin–orbit coupling, which is left out, splits a partly filled f shell, and may change the gap and this spectrum markedly.", "The onsets share the error of HSE06's gap. We have no test on such magnets, and in our tests on four magnetic dioxides of actinides HSE06 missed the measured gap by 0.3 eV on average.", "Coordinates of k are in the reciprocal axes of the conventional cell.", "The remaining notes are on the crystal's structure and ground state.", "A partly filled 5f shell has several states in r²SCAN, and a calculation can end in one that is up to 0.1 eV per atom above the lowest, with another gap and another ranking of the magnetic orders.", "The ground state's moments on neptunium are the spins alone, without the orbital moments that spin–orbit coupling brings. The real moments on neptunium, and their order, may be quite different, or they may vanish.", "r²SCAN puts the filled 5f levels of neptunium too high and the empty ones too low, so the real gap may be much wider than r²SCAN's, as it was by 1.5 to 2 eV in our tests of three dioxides.", "With spin–orbit coupling a gap in r²SCAN is usually too narrow, so it needn't be nearer the real one than the gap without.", "r²SCAN can choose the wrong magnetic order, or give one to a crystal that really has none."], "caution": "The crystal's structure or ground state is in some doubt; see the notes after the results.", "values": {"refractive_index_at_long_wavelengths": 1.9, "electronic_permittivity": 3.61, "refractive_index_at_589_nm": 1.93, "refractive_index_at_589_nm_by_polarisation": {"along a": 1.9, "along b": 2.02, "along c": 1.88}, "birefringence_at_long_wavelengths": 0.134, "birefringence_at_589_nm": 0.143, "abbe_number": 36, "onset_of_direct_absorption_at_1_per_μm_eV": 3.98, "onset_above_band_gap_eV": 0.02, "onset_of_direct_absorption_at_10_per_μm_eV": 6.18, "direct_absorption_at_589_nm_per_μm": 0, "efficiency_of_an_ideal_solar_cell_0.5_μm_thick_by_direct_absorption_percent": 0.0}, "structure": {"cell": {"a": 13.911, "b": 6.029, "c": 5.582}, "sites": [["Np", "4a", 0.0296, 0.249, 0], ["I", "4a", 0.2184, 0.509, 0.491], ["O", "4a", 0.0126, 1.0062, 0.1931], ["O", "4a", 0.0459, 0.49, 0.7896], ["O", "4a", 0.141, 0.7395, 0.4189], ["O", "4a", 0.1739, 0.3133, 0.2701], ["O", "4a", 0.176, 0.1012, 0.83]], "relaxed_in": "r²SCAN", "starting_structure": "a measured one from the Crystallography Open Database"}, "ground_state": {"method": "r²SCAN", "program": "dft", "energy_above_hull_meV_per_atom": 2, "magnetic_order": "ferromagnetic", "kind_of_order_is_decided_in_this_method": false}, "notes_on_the_results": {"notes": ["Every transition is moved up by 2.12 eV, which makes the least direct gap 3.96 eV, as in HSE06. That is also its band gap, to within 0.02 eV.", "The transition across r²SCAN's least direct gap, at the zone-boundary point k = (0.5, 0.5, 0), is forbidden or nearly so: its Kane energy 2|p|²/m is under 0.01 eV. The first transition at that point whose mean Kane energy is 1 eV or more lies 2.98 eV higher.", "The polarisations' onsets lie close together: their spread, from where one reaches 1 per μm to where all do, is 0.05 eV.", "Up to 11 eV, the mean ε₂, smoothed by 0.1 eV, has peaks of 0.70 at 4.5 eV, 0.27 at 5.4 eV and 4.9 at 7.5 eV.", "The mean indices, the absorption, its onsets and the efficiency are from n and k averaged over the three principal polarisations, whose permittivities are the eigenvalues of the complex tensor. The electronic permittivity is the mean of those eigenvalues in the static limit, and so needn't be the mean index squared.", "The shift exceeds the gap that it corrects, so the strength of the absorption near the edge is uncertain. Where that absorption is strong, the index is uncertain too, even at long wavelengths. In a magnet one shift for all transitions is crude, and those within an ion's own shell, which colour many such crystals, are missing. Local fields, which are strong in a molecule or a molecular ion, would lower the index most along its bonds, and can halve the birefringence. With Np, spin–orbit coupling could lower the edge by anything from almost nothing to about 1.2 eV, and no value from this spectrum is corrected for that. If p, d or f levels of Np and I form a band edge, spin–orbit coupling mixes them, which can brighten a weak or forbidden transition, though not one that parity forbids. r²SCAN misplaces the f levels of Np, so the transitions from or to them are unreliable.", "The remaining notes are on the crystal's structure and ground state.", "The magnetic order is undecided, since the lowest states are too close to rank with confidence."]}, "run_times": {"this_property": ["HSE06 single point with band energies, 2 runs (28 atoms, 18 k-points, bands at 8 k-points, spin-polarised): 15 to 51 min each on 16 vCPUs (AMD EPYC).", "PBEsol+U single point, 2 runs (28 atoms, 8 k-points, spin-polarised): 40 to 86 s each on 4 vCPUs (AMD EPYC).", "PBEsol+U single point (28 atoms, 8 k-points, spin-polarised): 1.9 min on 16 vCPUs (AMD EPYC).", "PBEsol+U search for the lowest filling of the orbitals (28 atoms, 8 k-points, spin-polarised, light settings): 8.8 min on 4 vCPUs (AMD EPYC).", "r²SCAN single point with independent-particle optics, 2 runs (28 atoms, 80 k-points, spin-polarised): 5.9 min (1 k-point for the optics, 90 empty bands) and 27 min (143 empty bands, k·p interpolation between the k-points) on 16 vCPUs (AMD EPYC).", "Together these used 27 vCPU-hours."]}}